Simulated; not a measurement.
{"formula": "Hf4FeRu3", "space_group": "Pmmm", "property": "orbital make-up of the electronic states", "method": {"name": "r²SCAN, with Löwdin's projections of the states", "program": "our DFT code", "known_error": "In our tests on 61 crystals, our DFT code and VASP agreed within 0.05 eV on a centre and 1 point on a share nine times in ten, but another choice of orbitals often changes a share by 10 to 60% of itself, and typically moves a centre by 0.1 eV, or by 0.3 for an early metal's d and 0.7 for a metal's p."}, "notes": ["Our DFT code projects the states on free atoms' orbitals, made orthogonal by Löwdin's method, and our own script averages over energy, so counts and shares are approximate.", "A shell's centre is the mean energy of the middle 80% of its filled states, over all its element's atoms, and its marks are the means around their 10% and 90% points. Its count includes its share of the bonds, so a formally empty shell has one too.", "Energies are from the Fermi level, and states are counted down to −12 eV, or −17 for Hf 5d. A shell may have gaps between its marks, so its centre is a mean and needn't be a level. Weight in a distant band can pull a mark far out, and the centre too.", "Densities of states are of both spins, and are converged to about 5%, except beside narrow peaks and in dips. Those at the Fermi level are averaged over about 0.1 eV, so beside a steep edge they take in its tail.", "The rest of the states lies in shells that aren't named, such as most elements' outer s, or in no orbital, as between the atoms. Most metals' empty p shells aren't projected on, so their neighbours' counts and shares take in part of that weight.", "These states are calculated without spin–orbit coupling, which would split Hf 5d.", "The remaining notes are on the crystal's structure and ground state.", "r²SCAN puts the magnetic metals Cr, Fe and Co too low in energy beside many of their compounds, so one that has been made can seem unstable, most of all where that element is among its competing phases.", "r²SCAN can give a metal moments that are too large, or that the real one lacks, and can choose the wrong order."], "values": {"filled_shells": {"Hf 5d": {"electrons_per_atom": 2.9, "centre_eV": -2.89, "lower_mark_eV": -4.7, "upper_mark_eV": -1.1}, "Fe 3d": {"electrons_per_atom": 6.9, "centre_eV": -1.7, "lower_mark_eV": -3.1, "upper_mark_eV": -0.9}, "Ru 4d": {"electrons_per_atom": 7.4, "centre_eV": -2.88, "lower_mark_eV": -4.5, "upper_mark_eV": -1.5}}, "states_at_the_fermi_level_per_eV_per_atom": 0.22, "mean_states_per_eV_per_atom_in_ranges_from_the_fermi_level": {"−1.5 to 0 eV": 0.67, "−0.3 to 0 eV": 0.2, "0 to 0.3 eV": 0.33, "0 to 1.5 eV": 0.7}, "shares_at_the_fermi_level_percent": {"Hf 5d": 43, "Ru 4d": 21, "Fe 3d": 15, "the rest": 22}, "states_at_the_fermi_level_per_eV_per_atom_of_its_element": {"Hf 5d": 0.19, "Fe 3d": 0.26, "Ru 4d": 0.12}}, "structure": {"cell": {"a": 3.22, "b": 4.535, "c": 9.066}, "sites": [["Hf", "1a", 0, 0, 0], ["Hf", "1c", 0, 0, 0.5], ["Hf", "2r", 0, 0.5, 0.2447], ["Fe", "1f", 0.5, 0.5, 0], ["Ru", "1h", 0.5, 0.5, 0.5], ["Ru", "2s", 0.5, 0, 0.2489]], "relaxed_in": "r²SCAN", "starting_structure": "a calculated one from the Alexandria database"}, "ground_state": {"method": "r²SCAN", "program": "our DFT code", "energy_above_hull_meV_per_atom": 22, "magnetic_order": "antiferromagnetic"}, "notes_on_the_results": {"notes": ["Within 1.5 eV of the Fermi level the density of states, per eV and atom and averaged over about 0.1 eV, is highest (1.46) at the lower end of that range. Within 1.5 eV of the Fermi level it is lowest (0.20) at −0.25 eV."]}, "run_times": {"this_property": ["Our DFT code, r²SCAN single point with density of states (16 atoms, 275 k-points, 1,280-point k-mesh for the density of states, spin-polarised): 2.3 min on 16 vCPUs (AMD EPYC)."]}}